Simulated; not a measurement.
{"formula": "MgHfIrAl", "space_group": "F-43m", "property": "lattice thermal conductivity", "of": {"temperature_K": 300}, "method": {"name": "the phonons' Boltzmann equation with three-phonon, four-phonon and isotope scattering, and wave-like tunnelling between branches, on forces from r²SCAN", "program": "The DFT code, phono3py 4.13 and FourPhonon 1.3, with our own scripts for the force constants", "known_error": "In our test of r²SCAN near 300 K on 44 crystals that are bonded in three dimensions, it lay typically 13% above single crystals' measured values and 50% above polycrystals', and one in ten was off by a factor of 2."}, "notes": ["The crystal is taken as perfectly ordered, and any mixing of its elements on one kind of site, as in a solid solution, would usually lower the conductivity, and greatly if their masses differ widely.", "The conductivity is a mean over directions, for the perfect lattice as it is at 0 K, whether or not that survives to this temperature.", "The force constants were fitted to the forces in 84 randomly displaced supercells, with Born charges found by perturbation theory with r²SCAN.", "The strongest bonds set the cubic forces' share, which says little of a loosely held atom.", "The carriers' medians are weighted by the heat that each mode carries, and that of the free path needn't be the product of the other two. These medians follow whichever modes still carry the heat, so more scattering can raise them.", "Branches are counted from the lowest at each wavevector.", "The phonons' mesh has 3,375 wavevectors, and a listed mode's share of the heat is that of all its equivalent wavevectors together. The modes nearest Γ also stand for the longer waves that the mesh misses, so their shares, and those of the lowest frequencies, depend on the mesh.", "Tunnelling between branches is in the conductivity, and is left out of the shares of the heat and of the medians.", "Wavevectors q are in the reciprocal axes of the conventional cell.", "The values leave out spin–orbit coupling.", "The remaining notes are on the crystal's structure and ground state.", "In an intermetallic compound, boride, carbide or silicide of a transition metal, the gap in r²SCAN can be too wide as well as too narrow."], "values": {"conductivity_W_per_m_K": 8.8, "isotopically_pure_conductivity_W_per_m_K": 8.9, "conductivity_in_100_nm_grains_W_per_m_K": 5.9, "frequency_below_which_heat_is_carried_in_100_nm_grains_cm-1": {"50%": 74, "90%": 133}, "percent_of_heat_by_the_lowest_three_branches_in_100_nm_grains": 89, "lattice_thermal_diffusivity_mm2_per_s": 3.8, "isochoric_heat_capacity_MJ_per_m3_K": 2.31, "heat_carriers": {"median_free_path_nm": 35, "median_speed_km_per_s": 2.3, "median_lifetime_ps": 16, "percent_of_heat_capacity_that_carries_half_the_heat": 2.4}, "frequency_below_which_heat_is_carried_cm-1": {"50%": 65, "90%": 115}, "percent_of_heat_by_frequency_cm-1": {"0 to 20": 6, "20 to 40": 17, "40 to 60": 20, "60 to 80": 27, "80 to 100": 14, "100 to 120": 8, "120 to 140": 2, "140 to 160": 1, "160 to 180": 2, "over 180": 4}, "percent_of_heat_by_branch": {"1": 35, "2": 27, "3": 30, "4": 0, "5": 1, "6": 3, "7 to 12": 4}, "modes_that_carry_the_most_heat": [{"branch": 3, "at": "q = (1/5, 1/15, 1/15)", "equivalent_wavevectors": 24, "frequency_cm-1": 55, "speed_km_per_s": 4.5, "lifetime_ps": 26, "percent_of_heat": 3.5}, {"branch": 3, "at": "q = (2/15, 0, 0)", "equivalent_wavevectors": 6, "frequency_cm-1": 30, "speed_km_per_s": 4.2, "lifetime_ps": 81, "percent_of_heat": 3.1}, {"branch": 3, "at": "q = (1/15, 1/15, 1/15)", "equivalent_wavevectors": 8, "frequency_cm-1": 32, "speed_km_per_s": 5.2, "lifetime_ps": 37, "percent_of_heat": 3.1}, {"branch": 1, "at": "q = (1/5, 1/15, 1/15)", "equivalent_wavevectors": 24, "frequency_cm-1": 29, "speed_km_per_s": 3.0, "lifetime_ps": 36, "percent_of_heat": 2.1}, {"branch": 2, "at": "q = (1/15, 1/15, 1/15)", "equivalent_wavevectors": 8, "frequency_cm-1": 14, "speed_km_per_s": 2.4, "lifetime_ps": 110, "percent_of_heat": 1.9}, {"branch": 1, "at": "q = (1/15, 1/15, 1/15)", "equivalent_wavevectors": 8, "frequency_cm-1": 14, "speed_km_per_s": 2.4, "lifetime_ps": 110, "percent_of_heat": 1.9}, {"branch": 3, "at": "q = (1/5, 1/5, 1/15)", "equivalent_wavevectors": 24, "frequency_cm-1": 72, "speed_km_per_s": 3.9, "lifetime_ps": 20, "percent_of_heat": 1.8}, {"branch": 3, "at": "q = (2/15, 2/15, 0)", "equivalent_wavevectors": 12, "frequency_cm-1": 48, "speed_km_per_s": 4.5, "lifetime_ps": 24, "percent_of_heat": 1.8}], "heat_capacity_weighted_anharmonic_linewidth_percent_of_frequency": 0.95, "cubic_forces_at_classical_thermal_displacements_percent_of_harmonic": 11, "four_phonon_percent_of_heat_carrying_phonons_scattering": 4, "tunnelling_percent_of_conductivity": 2}, "structure": {"cell": {"a": 6.387}, "sites": [["Mg", "4a", 0, 0, 0], ["Hf", "4c", 0.25, 0.25, 0.25], ["Ir", "4b", 0.5, 0.5, 0.5], ["Al", "4d", 0.75, 0.75, 0.75]], "relaxed_in": "r²SCAN", "starting_structure": "a calculated one from the Open Quantum Materials Database"}, "ground_state": {"method": "r²SCAN", "program": "dft", "energy_above_hull_meV_per_atom": 56, "magnetic_order": "none"}, "notes_on_the_results": {"notes": ["The conductivity would be 4% higher without four-phonon scattering, and 1% higher in the relaxation-time approximation.", "Our own correction for the longest sound waves, which phono3py's mesh samples poorly, gives 7% of the conductivity.", "The grains' walls are taken to scatter every phonon. The conductivity in grains includes 0.12 W/(m K) of tunnelling, which was calculated again with the walls' scattering added to the modes' widths.", "By the fitted force constants, the lowest optical mode at Γ is 140 cm⁻¹, with 54% of its kinetic energy on Ir and 35% on Hf; and the lowest mode of the waves that double the cell, at L, is 81 cm⁻¹, moving the atoms mostly across the wavevector, with 57% of its kinetic energy on Ir and 39% on Hf. A mode can be low because its atoms are heavy, so these shares needn't show which atom is held most loosely.", "A separate calculation of its harmonic spectrum, by frozen waves, found no imaginary mode at its own wavevectors."]}, "run_times": {"this_property": ["Drawing of randomly displaced supercells: 1 s on 4 vCPUs (AMD EPYC).", "r²SCAN single point, 16 runs (32 atoms): from 6 s (18 k-points) to 35 s (36 k-points) on 16 vCPUs, summing to 4.1 min.", "r²SCAN single point, 72 runs: from 12 s (16 atoms, 3×3×3 k-mesh) to 46 s (28 atoms, 18 k-points) on 4 vCPUs (Intel Xeon), summing to 34 min.", "r²SCAN DFPT permittivity and Born charges with their ground state (4 atoms, 6×6×6 k-mesh, further k-points of its own for the field's response): 24 s on 4 vCPUs (Intel Xeon).", "phono3py and FourPhonon, phonon Boltzmann transport with three-phonon scattering and randomly sampled four-phonon processes, after a fit of force constants to given forces (4 atoms, 3,375 three-phonon q-points): 94 s on 16 vCPUs (AMD EPYC).", "Together these used 3.8 vCPU-hours."]}}